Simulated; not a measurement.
{"material": "amorphous SiO₂/largely crystalline HfO₂ with an oxide layer of 75% Ce and 25% Al", "family": "dipole layers between amorphous silica and largely crystalline hafnia", "design": {"dopant": "Al", "codopant": "Ce", "share": 75}, "added_cations_1e14_per_cm2": {"Al": 1.81, "Ce": 5.44}, "method": "Learned potentials made this structure. NEP89 quenched the two films, and PET-MAD relaxed them, and then, with every mass set to 25 u, melted the middle of the stack at 5000 K, held it at 3200 K for 4.5 ps, cooled it to 1400 K in 9 ps and then to 100 K, and relaxed it. r²SCAN at 500 eV (PAW, Γ point, dipole correction) then relaxed it for up to 12 steps, towards 0.12 eV/Å. Atoms tagged 0 stayed where the potentials put them, and those tagged 2 moved as one body. The undoped stacks' and crystalline oxides' values were calculated beforehand in the DFT code, with the same PAW files. A threshold shift is the vacuum step of a blank, which is the same stack with a layer of HfO₂, less this stack's.", "check_against_measurements": "This method missed its check: for six elements, differences between mean shifts were 0.32 V off, where 0.25 was allowed and predicting no change gives 0.44. That supports a large change's direction, and not its size. The other quantities are unchecked. Measured with Al alone, in other stacks: +40 mV for each 10¹⁴/cm² (Suarez-Segovia et al., IEEE Electron Device Letters), and +0.12 V for 0.56 nm of its oxide (Zheng et al., IEEE Transactions on Electron Devices, 2022). No measured shift was compared for Ce.", "limits": "There is no silicon channel, gate metal or fixed charge, and the layer was put at the interface by hand. The potentials have no explicit long-range electrostatics. PET-MAD's energies favour large dipoles more than r²SCAN's do, so it probably exaggerates differences between layers. The slab's free faces can set its gap. The melt's height is fixed by an assumed volume for each oxide, which the added thickness mostly repeats.", "note": "This is one small glass. Its step scatters from glass to glass by 0.6 to 1.2 V, depending on the layer, so only the mean of many is a prediction. A state's shares are as the DFT code divides it among the atoms, and another division would give other shares.", "zero_of_the_shifts": "The blank only adds HfO₂ to HfO₂, which should shift nothing, yet its vacuum step lies 0.26 ± 0.05 V from that of the stack with no layer, for an unknown cause. So the zero of these shifts is unsure by about that much, and those from the blank were mostly more negative than the measured ones.", "threshold_shift_of_all_cells_V": {"mean": -0.369, "standard_error": 0.062, "cells": 121, "mean_from_the_stack_with_no_layer": -0.102}, "r2SCAN": {"vacuum_step_hafnia_less_silica_eV": -1.052, "slab_gap_eV": 1.629, "highest_filled_state_shares": {"Si": 0.0, "O": 0.91, "Hf": 0.03, "Ce": 0.06, "Al": 0.0}, "lowest_empty_state_shares": {"Si": 0.0, "O": 0.04, "Hf": 0.0, "Ce": 0.96, "Al": 0.0}, "threshold_shift_V": -0.97, "largest_force_left_eV_per_angstrom": 1.547, "dopants": {"Al": {"effective_coordination_number": 4.45, "oxygen_bond_angstrom": 1.797, "share_of_its_oxygens_on_Si": 0.33, "share_of_its_oxygens_on_Hf": 0.56}, "Ce": {"effective_coordination_number": 5.06, "oxygen_bond_angstrom": 2.22, "share_of_its_oxygens_on_Si": 0.33, "share_of_its_oxygens_on_Hf": 0.67}}, "Si_O_Si_bridges": 41, "oxygens_on_one_Si": 14, "O_O_bonds": 0}, "structure_from_the_learned_potentials": {"cell_angstrom": [10.5, 10.5, 29.0], "elements": "Si O Si O Si O Si Si O O O Si O Si O O O Si O O O O Si O Si O O O O Si O O O O O O Si Si Si Si Si O O O O O Si O O O O O O O O O Si O O O Si Si O O O Si O Si O O Si Si O O Hf Hf O O Hf O Hf O O O O Hf Hf O Hf O Hf O O Hf O O O O O Hf O Hf O O O O Hf O O O O Hf O O Hf O O Hf Hf O O Hf O Hf Hf O Hf O O O Hf O O O Hf O O O O O O Hf Hf O O O Ce Ce O Ce Ce O O O O O O O Al O O Ce O Al O Ce O", "tags": "01010000111111011111110110011001001011101000011110000010000101001101001012122112212112211222111221112121111122121111221112221212122122122212122211111111111111111111111", "positions_angstrom": [[3.743, 9.258, 7.2], [5.573, 3.915, 10.527], [0.996, 9.025, 6.358], [3.628, 2.222, 11.014], [5.669, 6.847, 7.366], [3.729, 0.395, 7.413], [1.188, 6.043, 6.039], [9.689, 3.949, 5.808], [3.952, 9.15, 12.296], [3.459, 6.716, 13.609], [7.628, 5.082, 11.587], [8.622, 0.32, 8.877], [1.644, 7.002, 9.778], [1.815, 5.442, 10.285], [6.398, 7.084, 8.791], [0.893, 2.716, 18.419], [2.135, 0.542, 12.459], [7.496, 6.627, 12.053], [0.42, 4.703, 9.825], [8.942, 0.523, 10.433], [5.872, 3.973, 13.179], [2.301, 3.035, 13.25], [3.985, 4.706, 6.16], [7.75, 10.245, 12.513], [3.157, 1.859, 12.543], [5.349, 4.508, 5.235], [6.988, 3.467, 7.068], [7.43, 2.403, 11.668], [8.012, 7.575, 16.264], [10.188, 5.199, 8.473], [9.614, 4.097, 7.435], [9.71, 1.36, 12.73], [8.946, 6.193, 8.758], [3.477, 3.138, 6.399], [1.824, 5.668, 11.876], [4.702, 2.614, 8.48], [4.132, 1.395, 15.17], [1.186, 6.24, 15.731], [4.213, 3.304, 9.924], [4.295, 1.884, 7.096], [6.616, 3.811, 11.768], [2.595, 9.152, 6.051], [4.532, 5.652, 7.411], [8.241, 4.316, 5.102], [0.747, 9.041, 7.969], [3.07, 4.509, 9.792], [1.952, 6.767, 13.06], [8.376, 9.113, 8.666], [2.446, 5.18, 15.619], [8.18, 1.117, 6.064], [0.695, 7.567, 5.692], [9.844, 1.242, 8.073], [0.072, 10.287, 5.87], [0.232, 5.026, 5.221], [1.71, 9.526, 10.454], [2.716, 5.594, 5.635], [6.854, 4.629, 5.917], [5.634, 1.477, 6.284], [7.288, 1.22, 8.475], [3.632, 2.927, 15.505], [9.772, 1.103, 6.422], [8.366, 1.116, 11.878], [5.046, 8.304, 6.863], [3.22, 8.6, 8.593], [8.032, 7.595, 10.776], [7.972, 7.518, 9.146], [6.85, 6.189, 6.427], [1.748, 8.507, 9.194], [0.929, 5.877, 7.65], [10.278, 2.436, 5.624], [2.451, 9.527, 11.935], [7.044, 1.832, 6.979], [6.555, 2.714, 18.239], [3.02, 2.778, 21.885], [7.904, 9.718, 19.713], [1.771, 6.27, 23.471], [5.874, 4.524, 23.895], [9.443, 4.524, 20.277], [5.412, 1.072, 18.308], [0.625, 4.521, 23.898], [1.772, 2.772, 23.471], [4.009, 2.753, 18.284], [8.269, 2.772, 21.886], [6.898, 0.965, 19.853], [9.394, 1.142, 20.043], [9.683, 8.02, 22.367], [7.021, 2.773, 23.472], [0.047, 5.412, 16.53], [2.652, 2.753, 19.734], [0.627, 8.021, 23.892], [4.434, 8.024, 22.367], [5.548, 9.774, 22.082], [1.71, 4.504, 19.937], [0.272, 0.738, 18.59], [6.83, 4.529, 20.012], [0.627, 1.023, 23.894], [8.268, 6.275, 21.885], [8.808, 1.152, 15.759], [3.83, 8.0, 20.202], [4.977, 8.202, 13.828], [3.068, 4.526, 23.844], [0.123, 4.722, 18.6], [0.297, 6.269, 22.082], [1.506, 8.327, 12.631], [6.604, 9.812, 17.91], [3.919, 8.473, 15.724], [7.874, 6.352, 19.835], [9.481, 8.09, 20.306], [0.299, 2.773, 22.081], [3.018, 9.772, 21.884], [1.331, 9.262, 18.702], [9.684, 4.52, 22.368], [1.697, 0.925, 20.0], [0.782, 0.278, 16.694], [2.979, 9.811, 19.832], [6.329, 9.256, 14.851], [8.318, 1.026, 23.843], [1.77, 9.771, 23.469], [2.354, 9.442, 16.609], [4.235, 0.927, 20.157], [4.194, 4.513, 20.21], [9.684, 1.023, 22.368], [5.876, 1.022, 23.897], [7.02, 6.273, 23.47], [8.002, 2.87, 19.67], [3.069, 8.023, 23.842], [2.947, 6.172, 19.734], [3.068, 1.024, 23.837], [9.334, 9.552, 18.214], [8.315, 4.524, 23.84], [4.434, 4.524, 22.368], [6.677, 6.111, 18.085], [8.319, 8.023, 23.844], [8.268, 9.774, 21.886], [5.416, 4.411, 18.442], [5.548, 2.773, 22.083], [3.019, 6.273, 21.885], [5.877, 8.025, 23.894], [9.261, 6.525, 18.379], [0.295, 9.772, 22.082], [6.841, 8.041, 19.9], [4.436, 1.023, 22.366], [7.022, 9.773, 23.472], [5.548, 6.275, 22.08], [3.833, 9.897, 17.988], [9.862, 9.49, 14.439], [8.018, 9.808, 15.964], [4.811, 4.894, 14.778], [0.802, 6.412, 14.146], [0.211, 1.158, 14.668], [5.436, 7.887, 17.231], [6.042, 4.362, 16.351], [8.618, 7.081, 13.136], [4.085, 6.084, 18.059], [1.357, 7.712, 16.363], [0.537, 3.014, 15.358], [5.687, 6.718, 15.294], [6.048, 7.067, 12.55], [2.095, 3.575, 14.943], [4.406, 1.436, 13.526], [5.289, 1.048, 16.216], [8.182, 5.57, 16.48], [2.815, 0.422, 15.269], [10.417, 7.98, 18.759], [1.163, 6.658, 18.933], [9.455, 8.927, 12.544], [8.828, 3.862, 17.955]]}, "structure_after_r2SCAN": {"cell_angstrom": [10.5, 10.5, 29.0], "elements": "Si O Si O Si O Si Si O O O Si O Si O O O Si O O O O Si O Si O O O O Si O O O O O O Si Si Si Si Si O O O O O Si O O O O O O O O O Si O O O Si Si O O O Si O Si O O Si Si O O Hf Hf O O Hf O Hf O O O O Hf Hf O Hf O Hf O O Hf O O O O O Hf O Hf O O O O Hf O O O O Hf O O Hf O O Hf Hf O O Hf O Hf Hf O Hf O O O Hf O O O Hf O O O O O O Hf Hf O O O Ce Ce O Ce Ce O O O O O O O Al O O Ce O Al O Ce O", "tags": "01010000111111011111110110011001001011101000011110000010000101001101001012122112212112211222111221112121111122121111221112221212122122122212122211111111111111111111111", "positions_angstrom": [[3.743, 9.258, 7.2], [5.446, 3.787, 10.618], [0.996, 9.025, 6.358], [3.482, 2.095, 10.891], [5.669, 6.847, 7.366], [3.729, 0.395, 7.413], [1.188, 6.043, 6.039], [9.689, 3.949, 5.808], [3.653, 9.043, 12.422], [3.09, 6.771, 13.805], [7.451, 4.918, 11.661], [8.639, 0.358, 8.914], [1.651, 6.981, 9.741], [1.781, 5.444, 10.291], [6.398, 7.084, 8.791], [0.124, 2.563, 18.317], [1.903, 0.567, 12.39], [7.181, 6.46, 12.019], [0.39, 4.704, 9.837], [9.034, 0.786, 10.399], [5.682, 3.823, 13.271], [2.286, 3.143, 13.052], [3.985, 4.706, 6.16], [7.476, 10.007, 11.969], [2.976, 1.818, 12.417], [5.349, 4.508, 5.235], [6.988, 3.467, 7.068], [7.298, 2.274, 11.808], [6.847, 7.751, 16.656], [10.188, 5.199, 8.473], [9.614, 4.097, 7.435], [9.335, 0.856, 12.998], [8.946, 6.193, 8.758], [3.477, 3.138, 6.399], [1.746, 5.733, 11.874], [4.702, 2.614, 8.48], [3.791, 1.143, 15.039], [0.747, 6.038, 15.606], [4.12, 3.24, 9.91], [4.295, 1.884, 7.096], [6.451, 3.653, 11.874], [2.595, 9.152, 6.051], [4.532, 5.652, 7.411], [8.241, 4.316, 5.102], [0.747, 9.041, 7.969], [3.018, 4.48, 9.812], [1.652, 6.816, 13.076], [8.386, 9.123, 8.846], [1.948, 4.916, 15.474], [8.18, 1.117, 6.064], [0.695, 7.567, 5.692], [9.844, 1.242, 8.073], [0.072, 10.287, 5.87], [0.232, 5.026, 5.221], [1.65, 9.482, 10.449], [2.716, 5.594, 5.635], [6.854, 4.629, 5.917], [5.634, 1.477, 6.284], [7.288, 1.22, 8.475], [3.119, 2.575, 15.472], [9.772, 1.103, 6.422], [8.211, 0.957, 11.802], [5.046, 8.304, 6.863], [3.22, 8.6, 8.593], [7.967, 7.393, 10.858], [7.962, 7.494, 9.218], [6.85, 6.189, 6.427], [1.745, 8.493, 9.189], [0.929, 5.877, 7.65], [10.278, 2.436, 5.624], [2.193, 9.51, 11.99], [7.044, 1.832, 6.979], [5.928, 2.491, 18.239], [2.301, 2.571, 21.882], [7.301, 9.604, 19.772], [1.052, 6.063, 23.469], [5.156, 4.317, 23.892], [8.76, 4.362, 20.206], [4.733, 0.917, 18.517], [-0.094, 4.314, 23.895], [1.053, 2.565, 23.469], [3.346, 2.541, 18.302], [7.55, 2.564, 21.883], [6.17, 0.84, 20.022], [8.685, 0.902, 20.003], [8.964, 7.813, 22.364], [6.302, 2.565, 23.469], [-0.495, 5.368, 16.395], [1.897, 2.54, 19.708], [-0.092, 7.814, 23.889], [3.715, 7.817, 22.364], [4.83, 9.567, 22.079], [0.998, 4.3, 19.878], [-0.505, 0.5, 18.35], [6.157, 4.276, 20.057], [-0.092, 0.815, 23.892], [7.55, 6.068, 21.882], [8.722, 0.831, 16.788], [3.163, 7.803, 20.165], [4.832, 8.026, 13.784], [2.349, 4.318, 23.841], [-0.536, 4.55, 18.449], [-0.422, 6.062, 22.079], [1.146, 8.38, 12.692], [6.004, 9.805, 18.085], [4.063, 8.339, 15.912], [7.314, 6.081, 19.828], [8.781, 7.803, 20.327], [-0.42, 2.565, 22.078], [2.299, 9.564, 21.881], [0.631, 8.986, 18.762], [8.965, 4.313, 22.366], [0.954, 0.757, 19.877], [0.783, 0.104, 16.784], [2.185, 9.626, 19.83], [6.302, 9.275, 14.281], [7.6, 0.819, 23.84], [1.051, 9.564, 23.466], [2.225, 9.168, 16.449], [3.495, 0.757, 20.204], [3.486, 4.299, 20.225], [8.965, 0.816, 22.365], [5.157, 0.815, 23.894], [6.301, 6.066, 23.468], [7.358, 2.671, 19.666], [2.35, 7.815, 23.839], [2.247, 5.956, 19.742], [2.349, 0.817, 23.834], [8.697, 9.278, 18.305], [7.596, 4.316, 23.837], [3.715, 4.316, 22.365], [6.059, 5.833, 18.194], [7.6, 7.816, 23.841], [7.549, 9.567, 21.883], [4.745, 4.182, 18.493], [4.829, 2.566, 22.08], [2.3, 6.066, 21.882], [5.158, 7.818, 23.892], [8.598, 6.402, 18.276], [-0.424, 9.564, 22.079], [6.213, 7.827, 19.792], [3.717, 0.815, 22.363], [6.303, 9.566, 23.47], [4.829, 6.067, 22.078], [3.3, 9.698, 18.1], [9.1, 9.361, 14.898], [7.09, 9.922, 16.077], [4.338, 4.729, 14.685], [0.395, 6.366, 14.025], [-0.308, 0.873, 15.04], [4.957, 7.736, 17.874], [5.409, 4.254, 16.416], [8.087, 6.864, 13.319], [3.468, 5.873, 18.131], [1.247, 7.464, 16.201], [0.109, 2.836, 14.996], [5.619, 6.328, 14.879], [5.687, 6.979, 12.264], [1.712, 3.343, 14.726], [4.18, 1.344, 13.446], [4.96, 0.779, 16.112], [7.404, 5.564, 16.421], [2.602, -0.007, 15.011], [9.757, 7.785, 18.8], [0.493, 6.437, 18.873], [8.867, 8.771, 12.937], [8.089, 3.876, 17.812]]}, "run_times": ["melt and quench of 2 cells with the learned potential PET-MAD, 64 runs (167 atoms): 2,063 to 5,557 s each on 4 vCPUs (AMD EPYC, Intel Xeon).", "r²SCAN relaxation, 128 runs (167 atoms): 404 to 10,695 s each on 16 vCPUs (AMD EPYC, Intel Xeon).", "HSE06 single point, 3 runs (167 atoms): 471 to 1,102 s each on 16 vCPUs (AMD EPYC, Intel Xeon)."]}